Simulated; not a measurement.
{"title": "On HfF₄(100), HCl hands one Cl to one Hf atom, and leaves with one of the surface's halogen atoms", "sort": "barrier of a ligand exchange", "process": "A model of a step in thermal atomic layer etching. Materials and reagents are varied systematically, so this pair needn't be a known or workable etch.", "equation": "F* + HCl → Cl* + HF", "notation": "A star marks what is bound to the surface. Each gas is the one written molecule, though some would condense or form dimers, as those of Al and Ga do strongly.", "surface": "HfF₄(100). The reacting atom is one of the top Hf atoms, chosen for its low coordination. It starts with 6 F as neighbours, of which 1 F is terminal. Only paths that hand the ligand to that atom were searched.", "series": [{"series": "On fluorides and fluorinated surfaces, HCl hands one Cl to a metal atom, and leaves with one of the surface's halogen atoms", "what_changes": "the surface", "here": "HfF₄(100)"}, {"series": "On surfaces of HfF₄, HCl hands one Cl to a metal atom, and leaves with one of the surface's halogen atoms", "what_changes": "the face or the site", "here": "HfF₄(100)"}, {"series": "On HfF₄(100), a reagent hands one Cl to one Hf atom, and leaves with one of the surface's halogen atoms", "what_changes": "the reagent", "here": "HCl"}, {"series": "On HfF₄(100), HL hands one L to one Hf atom, and leaves with one of the surface's halogen atoms", "what_changes": "the ligand L", "here": "Cl"}], "method": {"slab": "The slab was cut from the crystal, at r²SCAN+rVV10's lattice, as a stoichiometric and nonpolar one whose ending the learned potential PET-MAD chose. Both its sides were relaxed in r²SCAN+rVV10 before its lowest atoms were held. For this record DFT relaxed all but the 54 held atoms of the slab's 160 (Hf₃₂F₁₂₈), in a periodic cell of 12.51 by 12.51 Å at 104° (1.52 nm²) that is 27.5 Å high.", "dft": "Plane-wave PAW DFT, with a cutoff of 570 eV (around which the plane waves fade out), the Γ point alone, Gaussian smearing of 0.02 eV and a dipole correction. Each gas is one molecule in a box, at the same cutoff. Structures were converged on r²SCAN+rVV10's own forces, to 0.03 eV/Å unless a doubt says otherwise, by our optimiser, in which a learned potential only chooses the next point. Each energy is then a single point with a search for lower electronic states, magnetic ones included. The values in HSE06-D3(BJ), rev-vdW-DF2, RPBE and ωB97M-V are such single points on r²SCAN+rVV10's structures, and not those methods' own minima or saddles. RPBE has no dispersion term, so can put a state that dispersion binds, as it does a large adsorbed molecule, far too high.", "search": "Paths were searched with the potential PET-MAD (PET-MAD-S 1.6, learned from r²SCAN without spin), with D3(BJ) added. From 15 choices of reacting atoms it relaxed 209 poses with the bonds half made, tried to climb from 38 of them to saddles, and drove the bonds from 20 other starts, and found 37 paths, repeats included. The choices were of these sorts: H goes to a terminal F of the same Hf atom; H goes to a terminal F that isn't bonded to that Hf atom; H goes to a bridging F of the same Hf atom; H goes to a bridging F that isn't bonded to that Hf atom. 4 of the lowest paths were then tried in DFT. The record gives one that runs downhill from the gas if there is one, and otherwise the lowest, preferring those without side reactions. Each saddle has a negative curvature in DFT, and was followed down on both sides. A lower path, or another reaction altogether, may exist. Any barrier between the gas and the path's start wasn't searched for in DFT. Where a path's products lie above its saddle, it was ranked mostly by their energy in the potential. The potential also searched for deeper bound states, from about 30 starts in which the ligand had already passed. In r²SCAN+rVV10, none had a rise to the products over 0.1 eV above the path's largest.", "zero_point_terms": "They are harmonic, from the vibrations of 9 atoms at and around the reacting bonds, with all the others held.", "warnings": "The optimiser's points go through the program's interface for dynamics, which can warn of a trajectory's energy whenever the search jumps to an unrelated structure. A real change of electronic state at a given structure shows against its single point, and is then listed as a doubt."}, "known_errors": ["This sort missed our check against the temperatures at which chlorosilanes begin to exchange Cl for F on fluoride powders, which tests only an order. Over 14 cases, the path's highest point over the free reagent in r²SCAN+rVV10 put 16 of 22 like pairs (73%) in the measured order, where the mark was 75% and chance gives 50%. No other reagent or sort of surface was tested. Si(CH₃)₄, which doesn't react, lay above SiCl₄ on 5 of the 5 fluorides that have both values, where the mark was 5 of 6. No single step's measured barrier was found.", "A search with twice the effort and another seed led DFT to a highest saddle or a product over 0.1 eV lower in 8 of 28 repeated cases (by up to 1.19 eV), and to another sort of outcome in 3. On bare oxides alone, it found a lower one in 4 of 7. A finer k-mesh changed 14 cases' energies by 0.003 eV on average (0.4% of their mean size), and by at most 0.01.", "Molecules and crystals passed our check of the changes between like cases, against measured or tabulated enthalpies, which include the vibrations that these energies lack. r²SCAN+rVV10's mean errors, with their shares of the enthalpies' mean size, were 0.17 eV (5%) for 19 sublimations of halides, 0.10 eV (9%) for 13 gaseous dimers and adducts, 0.31 eV (33%) for 9 gas reactions that each exchange two to four F for Cl (half of it from InF₃ alone) and 0.33 eV (35%) for 4 reactions that form gaseous acetylacetonates. In the first two groups its values mostly lie above the enthalpies. On r²SCAN+rVV10's structures the four shares were 4, 8, 50 and 52% in HSE06-D3(BJ); 11, 10, 39 and 46% in rev-vdW-DF2; 43, 42, 41 and 53% in RPBE; 4, 5, 35 and 24% in ωB97M-V.", "Energies are electronic ones, extrapolated to no smearing, with no zero-point, thermal or entropy terms and no spin–orbit coupling. They hold for this slab and coverage, and the slab's size wasn't varied for this case."], "reacting_bonds": {"site_and_mechanism": "H goes to a terminal F of the same Hf atom", "bonds_to_form": ["Cl162–Hf30", "H161–F148"], "bonds_to_break": ["H161–Cl162"], "bonds_free_to_break_or_stay": ["F148–Hf30"]}, "outcome": "One saddle was found on the path. The step's largest rise is from the adsorbed complex to the products apart.", "values": [{"quantity": "barrier", "definition": "The energy of the saddle less that of the adsorbed complex. The path itself starts 0.05 eV above the latter, and no barrier between those two was calculated.", "eV": {"r²SCAN+rVV10": 0.59, "HSE06-D3(BJ)": 0.59, "rev-vdW-DF2": 0.54, "RPBE": 0.36, "ωB97M-V": 0.67}, "agreement": "The slab's 4 methods with dispersion span 0.13 eV, or 22% of r²SCAN+rVV10's value.", "zero_point_term_to_add_eV": {"r²SCAN+rVV10": -0.06}}, {"quantity": "saddle's energy from the gas", "definition": "The energy of the saddle less that of the reactants apart. It's negative where the saddle lies below the gas's level.", "eV": {"r²SCAN+rVV10": -0.13, "HSE06-D3(BJ)": -0.01, "rev-vdW-DF2": 0.01, "RPBE": 0.51, "ωB97M-V": 0.01}, "agreement": "The slab's 4 methods with dispersion lie on both sides of zero, and span 0.14 eV, or 108% of r²SCAN+rVV10's value. RPBE, without dispersion, has the opposite sign to r²SCAN+rVV10.", "zero_point_term_to_add_eV": {"r²SCAN+rVV10": 0.02}}, {"quantity": "reverse barrier", "definition": "The energy of the saddle less that of the path's end.", "eV": {"r²SCAN+rVV10": 0.19, "HSE06-D3(BJ)": 0.23, "rev-vdW-DF2": 0.12, "RPBE": 0.08, "ωB97M-V": 0.28}, "agreement": "The slab's 4 methods with dispersion span 0.16 eV, or 84% of r²SCAN+rVV10's value.", "zero_point_term_to_add_eV": {"r²SCAN+rVV10": -0.1}}, {"quantity": "largest rise", "definition": "Each method's own largest rise from one state to a later one, between the reactants and the products, among the states that it calculated. In r²SCAN+rVV10 it's from the adsorbed complex to the products apart.", "eV": {"r²SCAN+rVV10": 0.96, "HSE06-D3(BJ)": 0.75, "rev-vdW-DF2": 0.78, "RPBE": 0.51, "ωB97M-V": 0.88}, "agreement": "The slab's 4 methods with dispersion span 0.21 eV, or 22% of r²SCAN+rVV10's value.", "zero_point_term_to_add_eV": {"r²SCAN+rVV10": -0.03}}, {"quantity": "adsorption energy", "definition": "The energy of the adsorbed complex less that of the reactants apart. It's negative where the gas binds, before it reacts. Only places near the reacting sites were searched.", "eV": {"r²SCAN+rVV10": -0.72, "HSE06-D3(BJ)": -0.6, "rev-vdW-DF2": -0.53, "RPBE": 0.15, "ωB97M-V": -0.66}, "agreement": "The slab's 4 methods with dispersion agree on the sign, and span 0.19 eV, or 26% of r²SCAN+rVV10's value. RPBE, without dispersion, has the opposite sign to r²SCAN+rVV10.", "zero_point_term_to_add_eV": {"r²SCAN+rVV10": 0.08}}, {"quantity": "reaction energy", "definition": "The energy of the products apart less that of the reactants apart. It's negative where the step releases energy. The surface after was relaxed from this path's end, and may not be in its lowest form.", "eV": {"r²SCAN+rVV10": 0.24, "HSE06-D3(BJ)": 0.15, "rev-vdW-DF2": 0.25, "RPBE": 0.36, "ωB97M-V": 0.22}, "agreement": "The slab's 4 methods with dispersion agree on the sign, and span 0.10 eV, or 42% of r²SCAN+rVV10's value. RPBE, without dispersion, has the same sign as r²SCAN+rVV10.", "zero_point_term_to_add_eV": {"r²SCAN+rVV10": 0.05}}, {"quantity": "reaction energy before anything leaves", "definition": "The energy of the path's end less that of the reactants apart.", "eV": {"r²SCAN+rVV10": -0.32, "HSE06-D3(BJ)": -0.24, "rev-vdW-DF2": -0.11, "RPBE": 0.42, "ωB97M-V": -0.27}, "agreement": "The slab's 4 methods with dispersion agree on the sign, and span 0.21 eV, or 66% of r²SCAN+rVV10's value. RPBE, without dispersion, has the opposite sign to r²SCAN+rVV10.", "zero_point_term_to_add_eV": {"r²SCAN+rVV10": 0.12}}, {"quantity": "desorption energy of what leaves", "definition": "The energy of the products apart less that of the path's end. It includes the surface's relaxation afterwards, and no barrier to it was searched for.", "eV": {"r²SCAN+rVV10": 0.56, "HSE06-D3(BJ)": 0.38, "rev-vdW-DF2": 0.36, "RPBE": -0.07, "ωB97M-V": 0.49}, "agreement": "The slab's 4 methods with dispersion agree on the sign, and span 0.20 eV, or 36% of r²SCAN+rVV10's value. RPBE, without dispersion, has the opposite sign to r²SCAN+rVV10.", "zero_point_term_to_add_eV": {"r²SCAN+rVV10": -0.07}}], "rate_constants": {"about": "log₁₀ of rates in s⁻¹ over one saddle at one site, by harmonic transition-state theory. Each takes its method's energies, and r²SCAN+rVV10's quantum vibrations of the atoms that the zero-point terms cover, with those under 50 cm⁻¹ raised to that. The spread is that of the methods with dispersion. It isn't the whole error, since tunnelling, other paths, anharmonic motion and the other atoms' entropy are left out. None is given where a barrier is too low for the theory, or from a molecule that the method binds by under 3kT. They haven't been checked against measurements, and aren't rates of growth or etching.", "tables": [{"of": "From the gas over the saddle. It's for a free site and an ideal gas at 1 Torr, and holds while adsorbed molecules mostly desorb again. None is given where they would mostly fill the site. The products lie above this saddle, so the whole step can be far slower.", "rates": [{"celsius": 150, "log10_per_second": {"r²SCAN+rVV10": 3.8, "HSE06-D3(BJ)": 2.3, "rev-vdW-DF2": 2.0, "RPBE": -3.9, "ωB97M-V": 2.0}, "spread_in_decades": 1.8}, {"celsius": 250, "log10_per_second": {"r²SCAN+rVV10": 3.5, "HSE06-D3(BJ)": 2.3, "rev-vdW-DF2": 2.1, "RPBE": -2.7, "ωB97M-V": 2.0}, "spread_in_decades": 1.5}, {"celsius": 350, "log10_per_second": {"r²SCAN+rVV10": 3.3, "HSE06-D3(BJ)": 2.3, "rev-vdW-DF2": 2.1, "RPBE": -1.9, "ωB97M-V": 2.1}, "spread_in_decades": 1.2}]}, {"of": "From the adsorbed complex over the saddle. The molecule can desorb instead, so this doesn't rank gases by how readily they react. The products lie above this saddle, so the whole step can be far slower.", "rates": [{"celsius": 150, "log10_per_second": {"r²SCAN+rVV10": 6.3, "HSE06-D3(BJ)": 6.4, "rev-vdW-DF2": 6.9, "RPBE": null, "ωB97M-V": 5.4}, "spread_in_decades": 1.5}, {"celsius": 250, "log10_per_second": {"r²SCAN+rVV10": 7.6, "HSE06-D3(BJ)": 7.6, "rev-vdW-DF2": 8.1, "RPBE": null, "ωB97M-V": 6.8}, "spread_in_decades": 1.3}, {"celsius": 350, "log10_per_second": {"r²SCAN+rVV10": 8.4, "HSE06-D3(BJ)": 8.4, "rev-vdW-DF2": 8.8, "RPBE": null, "ωB97M-V": 7.8}, "spread_in_decades": 1.0}]}, {"of": "Backwards from the path's end over the saddle. The molecule can desorb instead, so this doesn't rank gases by how readily they react.", "rates": [{"celsius": 150, "log10_per_second": {"r²SCAN+rVV10": 11.6, "HSE06-D3(BJ)": 11.1, "rev-vdW-DF2": null, "RPBE": null, "ωB97M-V": 10.5}}, {"celsius": 250, "log10_per_second": {"r²SCAN+rVV10": 11.8, "HSE06-D3(BJ)": 11.4, "rev-vdW-DF2": null, "RPBE": null, "ωB97M-V": 10.9}}, {"celsius": 350, "log10_per_second": {"r²SCAN+rVV10": 11.9, "HSE06-D3(BJ)": 11.6, "rev-vdW-DF2": null, "RPBE": null, "ωB97M-V": 11.1}}]}]}, "states": {"about": "All of these are r²SCAN+rVV10's, unless a key names another method. An atom's number is its place in the cell, and a bonded neighbour is any atom within about 1.3 times the sum of the covalent radii, which at a saddle can be a mere contact. Energies count from the surface before the step, with any arriving gas far away. An imaginary wavenumber is from DFT's curvature along a direction that the optimiser's model gave, so its size is a lower limit. Stiff vibrations are the harmonic ones above 1300 cm⁻¹, of the atoms around the reacting bonds alone. A slab's gap and edges are those of the whole thin slab at its k-points, surface states and underside included, so they aren't the material's own. Where a molecule has no bound empty level, its LUMO is a state of its box. The dipole is the whole cell's, and is positive where its positive end is on top.", "in_order": [{"state": "the surface before the step", "is": "a minimum", "lengths_Å": {"F148–Hf30": 1.87}, "bonded_neighbours_Å": {"Hf30": "F148 1.87, F128 2.01, F134 2.02, F117 2.02, F139 2.04, F109 2.11", "F148": "Hf30 1.87"}, "bader_charges_e": {"Hf30": 2.91, "F148": -0.66}, "gap_eV": {"r²SCAN+rVV10": 6.04, "HSE06-D3(BJ)": 7.61}, "band_edges_from_the_vacuum_eV": {"r²SCAN+rVV10": {"highest_filled": -10.82, "lowest_empty": -4.78}, "HSE06-D3(BJ)": {"highest_filled": -11.98, "lowest_empty": -4.38}}, "dipole_e_Å": 0.0}, {"state": "the arriving gas", "is": "a molecule of HCl", "lengths_Å": {"H161–Cl162": 1.28}, "stiff_vibrations_per_cm": [2969], "bonded_neighbours_Å": {"H161": "Cl162 1.28", "Cl162": "H161 1.28"}, "bader_charges_e": {"H161": 0.29, "Cl162": -0.29}, "homo_lumo_gap_eV": {"r²SCAN+rVV10": 7.77, "HSE06-D3(BJ)": 8.29}}, {"state": "the adsorbed complex", "is": "a minimum off the path, the lowest that was found with the gas whole, which may lie at another site", "energy_eV": -0.72, "lengths_Å": {"H161–Cl162": 1.33, "Cl162–Hf30": 2.77, "H161–F141": 1.59}, "stiff_vibrations_per_cm": [2285], "bonded_neighbours_Å": {"Hf30": "F148 1.87, F128 2.05, F134 2.05, F117 2.06, F139 2.07, F109 2.10, Cl162 2.77", "F141": "Hf21 1.95", "H161": "Cl162 1.33", "Cl162": "H161 1.33, Hf30 2.77"}, "bader_charges_e": {"Hf30": 2.9, "F141": -0.71, "H161": 0.45, "Cl162": -0.39, "sum over the atoms from the gas": 0.06}, "gap_eV": {"r²SCAN+rVV10": 5.63, "HSE06-D3(BJ)": 6.82}, "dipole_e_Å": 0.17}, {"state": "the path's start", "is": "a minimum", "energy_eV": -0.67, "lengths_Å": {"Cl162–Hf30": 2.85, "H161–F148": 4.01, "H161–Cl162": 1.31, "F148–Hf30": 1.87}}, {"state": "the saddle", "is": "a saddle", "energy_eV": -0.13, "lengths_Å": {"Cl162–Hf30": 2.61, "H161–F148": 1.28, "H161–Cl162": 1.46, "F148–Hf30": 2.06}, "angles_deg": {"H161–Cl162–Hf30": 64, "F148–Hf30–Cl162": 66, "Cl162–H161–F148": 143, "Hf30–F148–H161": 87}, "imaginary_wavenumber_per_cm": 371, "stiff_vibrations_per_cm": [1492], "bonded_neighbours_Å": {"Hf30": "F134 2.02, F117 2.02, F128 2.03, F139 2.06, F148 2.06, F109 2.07, Cl162 2.61", "F148": "Hf30 2.06", "H161": "Cl162 1.46", "Cl162": "H161 1.46, Hf30 2.61"}, "bader_charges_e": {"Hf30": 2.9, "F148": -0.7, "H161": 0.54, "Cl162": -0.49}, "gap_eV": {"r²SCAN+rVV10": 5.22, "HSE06-D3(BJ)": 6.4}, "dipole_e_Å": 0.24}, {"state": "the path's end", "is": "a minimum", "energy_eV": -0.32, "lengths_Å": {"Cl162–Hf30": 2.4, "H161–F148": 0.96, "H161–Cl162": 2.09, "F148–Hf30": 2.31}, "stiff_vibrations_per_cm": [3405], "bonded_neighbours_Å": {"Hf30": "F134 2.01, F117 2.03, F128 2.03, F109 2.06, F139 2.07, F148 2.31, Cl162 2.40", "F148": "H161 0.96, Hf30 2.31", "H161": "F148 0.96", "Cl162": "Hf30 2.40"}, "bader_charges_e": {"Hf30": 2.86, "F148": -0.75, "H161": 0.75, "Cl162": -0.61}, "gap_eV": {"r²SCAN+rVV10": 4.69, "HSE06-D3(BJ)": 5.8}, "dipole_e_Å": 0.15}, {"state": "the surface after the step", "is": "a minimum", "lengths_Å": {"Cl162–Hf30": 2.3}, "bonded_neighbours_Å": {"Hf30": "F128 2.00, F134 2.02, F117 2.02, F139 2.04, F109 2.10, Cl162 2.30", "Cl162": "Hf30 2.30"}, "bader_charges_e": {"Hf30": 2.82, "Cl162": -0.57}, "gap_eV": {"r²SCAN+rVV10": 4.68, "HSE06-D3(BJ)": 5.77}, "band_edges_from_the_vacuum_eV": {"r²SCAN+rVV10": {"highest_filled": -9.41, "lowest_empty": -4.73}, "HSE06-D3(BJ)": {"highest_filled": -10.09, "lowest_empty": -4.33}}, "dipole_e_Å": 0.04}, {"state": "the leaving gas", "is": "a molecule of HF", "lengths_Å": {"H161–F148": 0.92}, "stiff_vibrations_per_cm": [4093], "bonded_neighbours_Å": {"F148": "H161 0.92", "H161": "F148 0.92"}, "bader_charges_e": {"F148": -0.72, "H161": 0.72}, "homo_lumo_gap_eV": {"r²SCAN+rVV10": 9.74, "HSE06-D3(BJ)": 10.74}}]}, "structures": {"about": "Positions in Å of the reacting groups and the atoms that hold them, with the vacuum along +z. The minima and saddles are r²SCAN+rVV10's. The slab is periodic in its plane, so two bonded atoms may be printed a cell apart.", "the path's start": "Hf30 4.26 6.49 17.86; F109 5.42 5.96 16.20; F117 3.89 4.49 18.13; F128 5.81 7.79 18.14; F134 3.55 8.29 17.15; F139 2.80 6.05 16.46; F148 3.41 6.81 19.50; H161 6.29 4.03 19.26; Cl162 6.42 5.34 19.31", "the saddle": "Hf30 4.17 6.52 17.83; F109 5.40 5.98 16.26; F117 4.02 4.53 18.12; F128 5.93 7.46 18.25; F134 3.72 8.37 17.15; F139 2.90 6.12 16.27; F148 2.30 6.71 18.68; H161 2.89 6.65 19.82; Cl162 4.20 6.56 20.44", "the path's end": "Hf30 4.18 6.52 17.86; F109 5.43 5.95 16.31; F117 3.97 4.52 18.10; F128 5.92 7.54 18.16; F134 3.61 8.35 17.25; F139 2.90 6.12 16.28; F148 1.99 6.62 18.57; H161 2.19 6.60 19.51; Cl162 4.14 6.63 20.26"}, "run_times": ["search for a molecule's low forms with the learned potential OrbMol-v2, 2 runs (2 atoms): 9 to 16 s each on 8 vCPUs (AMD EPYC).", "search for the step's paths with the learned potential PET-MAD and D3(BJ) (162 atoms): 6,611 s on 16 vCPUs (AMD EPYC).", "r²SCAN+rVV10 relaxation, with the learned potential PET-MAD choosing the steps, 12 runs (160 to 162 atoms): 63 to 502 s each on 16 vCPUs (AMD EPYC, Intel Xeon).", "r²SCAN+rVV10 single point, with a search for lower electronic states, 15 runs (160 to 162 atoms): 143 to 430 s each on 16 vCPUs (AMD EPYC, Intel Xeon).", "r²SCAN+rVV10 relaxation of a molecule in the DFT code, with the learned potential PET-MAD choosing the steps, 3 runs (2 atoms): 9 to 39 s each on 8 vCPUs (AMD EPYC, Intel Xeon).", "r²SCAN+rVV10 single point of a molecule in the DFT code, with a search for lower electronic states, 5 runs (2 atoms): 14 to 43 s each on 8 vCPUs (AMD EPYC, Intel Xeon).", "r²SCAN+rVV10 search for saddles and their ends in the DFT code, with the learned potential PET-MAD choosing the steps (162 atoms): 1,470 s on 16 vCPUs (AMD EPYC).", "rev-vdW-DF2 single point of a molecule in the DFT code, with a search for lower electronic states, 4 runs (2 atoms): 14 to 21 s each on 8 vCPUs (AMD EPYC).", "RPBE single point of a molecule in the DFT code, with a search for lower electronic states, 4 runs (2 atoms): 8 to 9 s each on 8 vCPUs (AMD EPYC).", "HSE06-D3(BJ) single point of a molecule in the DFT code, with a search for lower electronic states, 4 runs (2 atoms): 13 to 19 s each on 8 vCPUs (AMD EPYC).", "ωB97M-V single point of a molecule in the DFT code, with a search for lower electronic states, 4 runs (2 atoms): 36 to 66 s each on 8 vCPUs (AMD EPYC).", "rev-vdW-DF2 single point, with a search for lower electronic states, 3 runs (160 atoms): 73 to 116 s each on 16 vCPUs (AMD EPYC).", "RPBE single point, with a search for lower electronic states, 3 runs (160 atoms): 57 to 82 s each on 16 vCPUs (AMD EPYC, Intel Xeon).", "HSE06-D3(BJ) single point, with a search for lower electronic states, 3 runs (160 atoms): 21 to 29 s each on one H200.", "ωB97M-V single point, with a search for lower electronic states, 3 runs (160 atoms): 58 to 73 s each on one H200.", "rev-vdW-DF2 single points on 4 structures in the DFT code, with a search for lower electronic states (162 atoms): 1,188 s on 16 vCPUs (Intel Xeon).", "RPBE single points on 4 structures in the DFT code, with a search for lower electronic states (162 atoms): 378 s on 16 vCPUs (AMD EPYC).", "HSE06-D3(BJ) single points on 4 structures in the DFT code, with a search for lower electronic states (162 atoms): 85 s on one H200.", "ωB97M-V single points on 4 structures in the DFT code, with a search for lower electronic states (162 atoms): 243 s on one H200.", "r²SCAN+rVV10 force constants by finite differences in the DFT code, 5 runs (160 to 162 atoms): 533 to 1,266 s each on 16 vCPUs (AMD EPYC).", "r²SCAN+rVV10 force constants by finite differences in the DFT code, 2 runs (2 atoms): 25 to 41 s each on 8 vCPUs (AMD EPYC).", "search for bound states with the learned potential PET-MAD and D3(BJ) (162 atoms): 639 s on 16 vCPUs (AMD EPYC).", "search for low forms with the learned potential PET-MAD and D3(BJ) (160 atoms): 2,476 s on 16 vCPUs (AMD EPYC).", "r²SCAN+rVV10 relaxation of a molecule in the DFT code, with the learned potential OrbMol-v2 choosing the steps, 2 runs (2 atoms): 12 to 13 s each on 16 vCPUs (AMD EPYC)."]}